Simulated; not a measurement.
{"formula": "C17H11NO4", "space_group": "P-1", "property": "Bader charges", "method": {"name": "r²SCAN+rVV10, with Bader's analysis of the density", "program": "our DFT code", "known_error": "In our tests on over 100 crystals, our DFT code's and VASP's mean charges of an element differed by 0.01 e in the median, and by about 0.3 e at most, in perchlorates, where our DFT code's match a calculation with all the electrons."}, "notes": ["Sites are numbered by element in the order of the structure's list, and are given only where an element's atoms differ by 0.05 e or more.", "A Bader charge is not an oxidation state: in a salt it's usually smaller, and in an alloy it also counts how the atoms share the space.", "Our own script averages the atoms' charges, and gives any maximum of the density on a bond between two like atoms of a non-metal or metalloid to those atoms.", "The remaining notes are on the crystal's structure and ground state.", "In a crystal of molecules, the gap in r²SCAN+rVV10 was typically 35 to 45% narrower than by G₀W₀ in our tests."], "structure": {"cell": {"a": 6.819, "b": 8.424, "c": 11.877, "alpha": 96.03, "beta": 105.81, "gamma": 108.39}, "sites": [["C", "2i", 0.0373, 0.1965, 0.4608], ["C", "2i", 0.029, 0.7371, 0.4422], ["C", "2i", 0.0828, 0.557, 0.2544], ["C", "2i", 0.1008, 0.5157, 0.7124], ["C", "2i", 0.1267, 0.4227, 0.6174], ["C", "2i", 0.176, 0.1628, 0.8731], ["C", "2i", 0.1765, 0.0027, 0.8939], ["C", "2i", 0.212, 0.8109, 0.4094], ["C", "2i", 0.239, 0.719, 0.314], ["C", "2i", 0.2557, 0.3044, 0.967], ["C", "2i", 0.2602, 0.9906, 0.011], ["C", "2i", 0.283, 0.8417, 0.062], ["C", "2i", 0.3012, 0.4607, 0.5602], ["C", "2i", 0.341, 0.1321, 0.105], ["C", "2i", 0.3401, 0.2904, 0.0851], ["C", "2i", 0.4176, 0.077, 0.2182], ["C", "2i", 0.4283, 0.7973, 0.2701], ["H", "2i", 0.1018, 0.488, 0.178], ["H", "2i", 0.1116, 0.1753, 0.7818], ["H", "2i", 0.1127, 0.8938, 0.8198], ["H", "2i", 0.2194, 0.6404, 0.7605], ["H", "2i", 0.2511, 0.4268, 0.949], ["H", "2i", 0.3168, 0.5725, 0.5197], ["H", "2i", 0.3276, 0.9377, 0.4553], ["H", "2i", 0.4035, 0.4001, 0.1586], ["H", "2i", 0.4631, 0.4787, 0.6206], ["H", "2i", 0.4665, 0.6984, 0.223], ["H", "2i", 0.4252, 0.1211, 0.6569], ["O", "2i", 0.0547, 0.933, 0.6158], ["O", "2i", 0.234, 0.3114, 0.4667], ["O", "2i", 0.2342, 0.6951, 0.0114], ["O", "2i", 0.5005, 0.1605, 0.3198], ["N", "2i", 0.3777, 0.9028, 0.1854]], "relaxed_in": "r²SCAN+rVV10", "starting_structure": "a measured one from the Crystallography Open Database"}, "values": {"mean_charges_e": {"C": 0.3, "H": 0.09, "O": -1.19, "N": -1.27}, "charges_of_unlike_sites_e": {"C1": 1.61, "C2": -0.02, "C3": -0.04, "C4": -0.01, "C5": -0.06, "C6": -0.03, "C7": -0.01, "C8": 0.0, "C9": -0.02, "C10": -0.02, "C11": -0.05, "C12": 1.48, "C13": 0.44, "C14": -0.05, "C15": 0.0, "C16": 1.48, "C17": 0.36, "H1": 0.09, "H2": 0.09, "H3": 0.1, "H4": 0.08, "H5": 0.11, "H6": 0.11, "H7": 0.09, "H8": 0.06, "H9": 0.07, "H10": 0.05, "H11": 0.11, "O1": -1.24, "O2": -1.11, "O3": -1.21, "O4": -1.19}, "mean_basin_volumes_Å3": {"C": 9.2, "H": 6.1, "O": 17.4, "N": 10.8}}, "ground_state": {"method": "r²SCAN+rVV10", "program": "our DFT code", "energy_above_hull_meV_per_atom": 210, "magnetic_order": "none"}, "run_times": {"this_property": ["Our DFT code, r²SCAN+rVV10 single point with Bader charges (66 atoms, 72 k-points): 32 s on 16 vCPUs (AMD EPYC)."]}}